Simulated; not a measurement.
{"formula": "Li2Ba6Pb3(P4O13)2(P2O7)2", "space_group": "P-1", "property": "refractive index and optical absorption", "method": {"name": "r²SCAN with spin–orbit coupling, by independent particles, with the shift that would give HSE06's gap without the coupling, and without excitons, local fields or phonons", "program": "dft", "known_error": "In our tests it missed 15 measured gaps of compounds of Tl, Pb or Bi by 0.4 eV on average, mostly too low, and eight refractive indices were 4% too high."}, "notes": ["Each transition is smeared by 0.1 eV, which limits how well an onset is placed.", "The remaining notes are on the crystal's structure and ground state.", "The gap in r²SCAN is typically 20 to 30% too narrow, by our tests.", "With spin–orbit coupling a gap in r²SCAN is usually too narrow, so it needn't be nearer the real one than the gap without."], "caution": "The crystal's structure or ground state is in some doubt; see the notes after the results.", "values": {"refractive_index_at_long_wavelengths": 1.71, "electronic_permittivity": 2.92, "refractive_index_at_589_nm": 1.73, "refractive_index_at_589_nm_by_polarisation": {"at 28° from b": 1.72, "at 36° from c": 1.73, "at 47° from a": 1.74}, "birefringence_at_long_wavelengths": 0.012, "birefringence_at_589_nm": 0.013, "abbe_number": 49, "onset_of_direct_absorption_at_1_per_μm_eV": 5.09, "onset_above_band_gap_eV": 0.07, "onset_of_direct_absorption_at_10_per_μm_eV": 5.5, "direct_absorption_at_589_nm_per_μm": 0, "efficiency_of_an_ideal_solar_cell_0.5_μm_thick_by_direct_absorption_percent": 0.0}, "structure": {"cell": {"a": 7.576, "b": 7.861, "c": 15.743, "alpha": 80.48, "beta": 84.79, "gamma": 78.63}, "sites": [["Li", "2i", 0.0068, 0.4903, 0.3088], ["Ba", "2i", 0.1616, 0.0047, 0.243], ["Ba", "2i", 0.2394, 0.6483, 0.4923], ["Ba", "2i", 0.4072, 0.6651, 0.7487], ["Pb", "1a", 0, 0, 0], ["Pb", "2i", 0.3869, 0.3036, 0.0045], ["P", "2i", 0.0314, 0.5931, 0.8779], ["P", "2i", 0.1829, 0.0497, 0.5923], ["P", "2i", 0.2152, 0.6342, 0.1436], ["P", "2i", 0.2726, 0.2566, 0.4233], ["P", "2i", 0.3318, 0.0323, 0.8437], ["P", "2i", 0.3832, 0.2595, 0.678], ["O", "2i", 0.0088, 0.1673, 0.6117], ["O", "2i", 0.0409, 0.645, 0.7805], ["O", "2i", 0.0482, 0.5862, 0.0997], ["O", "2i", 0.0945, 0.3855, 0.427], ["O", "2i", 0.1004, 0.2662, 0.0788], ["O", "2i", 0.1786, 0.9577, 0.818], ["O", "2i", 0.174, 0.6192, 0.2396], ["O", "2i", 0.1894, 0.8573, 0.6189], ["O", "2i", 0.2179, 0.5476, 0.9133], ["O", "2i", 0.2233, 0.8219, 0.1016], ["O", "2i", 0.2459, 0.0787, 0.493], ["O", "2i", 0.2588, 0.4284, 0.6488], ["O", "2i", 0.295, 0.0877, 0.9327], ["O", "2i", 0.3159, 0.1886, 0.3385], ["O", "2i", 0.3406, 0.0973, 0.64], ["O", "2i", 0.3379, 0.2179, 0.7794], ["O", "2i", 0.3835, 0.5058, 0.1175], ["O", "2i", 0.4195, 0.7453, 0.3387], ["O", "2i", 0.4248, 0.3281, 0.4533], ["O", "2i", 0.4864, 0.086, 0.168]], "relaxed_in": "r²SCAN", "starting_structure": "a measured one from the Crystallography Open Database"}, "ground_state": {"method": "r²SCAN", "program": "dft", "energy_above_hull_meV_per_atom": 0, "magnetic_order": "none"}, "notes_on_the_results": {"notes": ["Every transition is moved up by 0.87 eV, which without the coupling would make the least direct gap 5.54 eV, as in HSE06. The coupling narrows r²SCAN's least direct gap by 0.48 eV, to 4.19 eV, which the shift makes 5.06 eV. It narrows r²SCAN's band gap by 0.48 eV, and the same change turns the 5.50 eV in HSE06 into 5.02 eV.", "Some polarisation reaches 1 per μm at 5.06 eV, and at 5.34 eV all of them do, a spread of 0.28 eV. The first polarisation lies at 34° from b and the last at 20° from c, 75° apart.", "Up to 12 eV, the mean ε₂, smoothed by 0.1 eV, has peaks of 0.99 at 5.7 eV, 1.5 at 7.2 eV and 3.0 at 11.2 eV.", "Without the coupling, by the same functional and shift, absorption would reach 1 per μm at 5.84 eV, which is 0.34 eV above its band gap of 5.50 eV; the spread between polarisations would be 0.28 eV; the index at 589 nm would be 1.72; the Abbe number would be 54.1; a film's efficiency would be 0.0%.", "The remaining notes are on the crystal's structure and ground state.", "The ground state's band edges weren't searched for again with spin–orbit coupling, so its gap with that may be too wide."]}, "run_times": {"this_property": ["r²SCAN single point (63 atoms, 12 k-points): 14 s on 16 vCPUs (AMD EPYC).", "HSE06 single point with band energies (63 atoms, 9 k-points, bands at 7 k-points): 48 s on 32 vCPUs (AMD EPYC).", "r²SCAN+SOC single point with band energies (63 atoms, 12 k-points, with a search for the band edges over many further k-points): 73 s on 16 vCPUs (AMD EPYC).", "r²SCAN+SOC single point with independent-particle optics (63 atoms, 8 k-points, 64-point k-mesh for the optics, 850 bands): 15 min on 16 vCPUs (AMD EPYC).", "r²SCAN single point with independent-particle optics, 2 runs (63 atoms, 425 bands): 97 s (24 k-points, 12-point k-mesh for the optics, k·p interpolation between the k-points) and 1.9 min (8 k-points, 64-point k-mesh for the optics) on 16 vCPUs (AMD EPYC).", "Together these used 5.7 vCPU-hours."]}}